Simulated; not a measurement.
{"film": "amorphous In–Ga oxide (In:Ga = 2:1)", "defect": "one H in an oxygen vacancy", "method": "Plane-wave PAW DFT in VASP 6.6.1, with the potentials In_d, Ga_d_GW, Zn, O and H, at 450 eV, in a periodic amorphous cell of about 72 metal atoms, made self-consistent at the one k-point (¼, ¼, ¼). Each run begins with a rough one in PBEsol, which in a charged cell gives a BRMIX warning, as it starts from neutral atoms. Every run is a single point at a structure that r²SCAN relaxed in our DFT code, in a cell that a learned potential had quenched. A defect's structure is a minimum from a search about one site. It needn't be the lowest there, nor its charge the stable one. The cell has one defect for about 100 O, and a uniform background cancels any charge. Its O are matched to the perfect film's by the least movement, which also names any vacant site, and a distance from the defect is from the nearest of that site and its H. r²SCAN and LAK are meta-GGAs, and HSE06 is a screened hybrid. A shift is a core electron's binding energy, as XPS sees it, less its element's mean in the perfect cell. An initial-state shift has no hole, and is that of the depth of r²SCAN's 1s level, for the metals too. A shift with the hole comes from the cost in total energy of taking an electron from one atom's O 1s, In 3d, Ga 2p or Zn 2p shell and out of the cell, while the valence electrons relax, without spin, and the atoms and the other core electrons are held. That cost less the 1s level's depth is set against its mean over eight O, or two atoms of that metal, drawn at random from the perfect cell, and the difference is added to the initial-state shift. A defect's cell is aligned with the perfect one on the levels of the half of the atoms that lie furthest from the defect. The atoms described are any hydroxyl's O, the nearest metal to any H on metal and, where electrons are trapped, the nearby metal or pair of metals whose spheres gain most s electrons in r²SCAN. Beside an H, those must also match the metals that hold the electrons in our DFT code. If that leaves no O or no metal, the most changed one is added, which is that within 4 Å whose 1s level the defect moves most, up or down. In, Ga and Zn count as bonded to O within 2.65, 2.35 and 2.5 Å, and to H within 2.45, 2.2 and 2.25, and H to O within 1.3.", "film's_making": "The film is modelled by 8 cubic, periodic and stoichiometric cells of 180 atoms, with no surface and no hydrogen of their own. A learned potential cooled each from a melt, at 10 K/ps from 1,900 to 700 K, at no pressure. r²SCAN relaxed the cells to zero pressure, though a cube keeps a shear stress of about 1 GPa, and aged them: it put a vacancy (neutral, and +2) or a proton at each O, or a hydride beside each metal atom, relaxed, undid that and relaxed again, and kept any form that was over 0.04 eV lower with no O–O or metal–metal bond. A wider search can still find lower ones. A sputtered or ALD film isn't made so, and its structure may differ.", "known_errors": "An initial-state shift can have the wrong sign beside a defect: in our first 450 or so defects, r²SCAN's hole added 0.4 to 1.0 eV at a hydroxyl, and took 0.3 to 1.0 eV from a metal with trapped electrons, 0.2 ± 0.1 from a hydride's metal and 0.1 ± 0.2 from an O beside a vacancy. Beside a charged defect that was alone, with no free carriers, the shifts would be roughly 0.2 eV higher for each positive charge and lower for each negative one, which can be 100% of them, and that isn't added. The few drawn atoms leave the zero of the shifts with a hole unsure by about 0.04 eV, or 8% of a shift of 0.5 eV. In five defects' cells, a cutoff of 600 eV or four k-points moved r²SCAN's shifts by at most 0.01 eV, or 2% of their mean size. Between gases, such shifts were within about 5% of those of PySCF with all electrons, though each metal had only two or three gases. No larger cell was tried, and no second code has repeated a film.", "lab_check": "Against hydroxyls' measured O 1s shifts in eight crystalline hydroxides and oxyhydroxides, r²SCAN's were 14% (0.16 eV) off on average, mostly too small, which passes our bar of 25%. LAK's and HSE06's were 12% off. In amorphous InGaZnO₄, ZnGa₂O₄ and ZnAl₂O₄, seven separations of O 1s from a metal's line, less the same in that metal's own oxide, were 92% (0.23 eV) off in r²SCAN, which misses that bar, though the sources themselves scatter by 0.1 to 0.3 eV. The shifts of metal–metal bonds in GaSe and InSe had the right sign and were 33% too small, but are too few for a test. No shift at a vacancy or a hydride was checked.", "series": "XPS shifts: single H atoms in oxygen vacancies in amorphous In–Ga oxide (In:Ga = 2:1)", "cell": {"name": "cell 8, site 146", "atoms_with_no_defect": "In48 Ga24 O108", "side_Å": 13.11, "film's_density_g/cm³": 6.44}, "charge": "+1", "hydrogen_is": "H on metal", "metals_about_the_vacant_site_in_the_perfect_film": "In4", "atoms_within_4_Å_of_the_defect_or_described_below,_by_their_numbers_in_this_cell,_xyz_in_Å": "the vacant site: -0.33 0.14 -0.49; H 179: 0.00 0.00 0.00; In 37: -0.55 1.62 0.83; O 148: -0.22 -0.27 -2.43; In 9: -0.61 -1.88 0.82; In 30: 1.64 0.60 -1.65; O 158: -1.62 -0.15 1.78; In 41: -2.53 -0.18 -1.59; O 126: -2.31 1.71 -0.55; O 118: 1.49 2.13 -0.13; O 172: -1.65 -2.05 -1.04; O 111: 2.56 -0.56 -0.27; O 72: 0.79 1.05 2.56; O 159: 0.86 -1.61 2.35; In 47: 2.39 -0.06 1.78; O 160: 1.05 -2.91 -0.35; In 5: -0.05 -2.50 -2.46; O 97: 0.99 2.25 -2.81; In 36: -0.44 1.20 -3.94; O 169: -0.86 3.74 -0.18; Ga 57: 2.80 -2.37 -0.07; In 26: -0.42 -0.45 3.68; O 163: -2.18 2.14 -3.13; Ga 54: -2.01 3.41 -1.73; O 85: -4.23 -0.21 -0.15", "about_this_form": ["The film doesn't go back once this defect is undone, so its changes include a lasting rearrangement."], "atoms": [{"line": "O 1s of atom 85", "is": "the most changed O within 4 Å", "neighbours_(and_how_many_O_each_metal_has)": "Ga at 1.88 Å (4 O), In at 2.22 Å (5 O), In at 2.26 Å (5 O)", "from_the_defect_Å": 3.93, "in_the_perfect_film": "Ga at 1.91 Å (4 O), In at 2.27 Å (6 O), In at 2.27 Å (5 O), In at 2.63 Å (5 O)", "moved_from_there_Å": 0.28, "initial-state_shift_in_r²SCAN_eV": -0.12, "of_which_the_change_from_the_perfect_film_eV": -0.43, "shift_with_the_hole_eV": {"r²SCAN": -0.3, "LAK": -0.28, "HSE06": -0.33}}, {"line": "In 3d of atom 37", "is": "the nearest metal to an H on metal", "neighbours": "O at 2.24, 2.24, 2.26, 2.28, 2.31 and 2.36 Å; H at 1.91 Å; nearest metal Ga at 3.33 Å", "from_the_defect_Å": 1.91, "in_the_perfect_film": "O at 2.07, 2.19, 2.25, 2.26, 2.31, 2.37 and 2.47 Å; nearest metal In at 3.29 Å", "moved_from_there_Å": 0.08, "initial-state_shift_in_r²SCAN_eV": 0.51, "of_which_the_change_from_the_perfect_film_eV": 0.28, "shift_with_the_hole_eV": {"r²SCAN": 0.32, "LAK": 0.35, "HSE06": 0.27}}], "other_atoms_within_4_Å": {"columns": "the atom (and its neighbours), its distance from the defect in Å, its initial-state shift in r²SCAN, and the change in that from the perfect film, in eV", "rows": ["O 148 (In4, was In3Ga) 1.98 -0.09 -0.06", "In 9 (5 O and 1 H, was 6 O) 2.14 0.15 0.19", "In 30 (5 O and 1 H, was 6 O) 2.33 0.00 0.51", "O 158 (In4) 2.41 -0.09 -0.21", "In 41 (5 O, was 6 O) 2.48 0.33 -0.29", "O 126 (In3Ga) 2.53 0.56 0.18", "O 118 (In3Ga) 2.60 0.14 0.28", "O 172 (In4) 2.62 -0.04 0.23", "O 111 (In2Ga) 2.63 -0.38 0.03", "O 72 (In4) 2.88 -0.03 0.01", "O 159 (In4) 2.97 -0.10 0.19", "In 47 (6 O) 2.98 -0.06 0.03", "O 160 (In3Ga) 3.12 0.38 -0.04", "In 5 (6 O, was 5 O) 3.30 -0.07 -0.36", "O 97 (In4) 3.40 0.01 0.11", "In 36 (6 O) 3.61 -0.06 -0.35", "O 169 (In3Ga) 3.65 0.05 0.01", "Ga 57 (4 O) 3.67 -0.18 0.03", "In 26 (6 O) 3.73 -0.34 -0.39", "O 163 (In2Ga, was In3Ga) 3.79 0.18 -0.07", "Ga 54 (5 O) 3.88 0.22 -0.03"]}, "initial-state_shifts_in_r²SCAN_of_the_cell's_107_O": {"mean_change_from_the_perfect_film_of_the_13_within_4_Å_eV": 0.02, "greatest_eV": {"here": 0.77, "at_the_same_sites_in_the_perfect_film": 0.8}, "number_over_+0.8_eV": {"here": 0, "at_the_same_sites_in_the_perfect_film": 1}}, "rough_addition_to_the_shifts_beside_the_defect_if_it_were_alone,_with_no_background_or_free_carriers,_as_a_point_charge_in_the_film's_calculated_static_permittivity_eV": 0.17, "mean_seconds_for_one_hole_on_16_vCPUs,_with_the_last_two_starting_from_r²SCAN's_orbitals": {"the start in PBEsol": 274, "r²SCAN": 431, "LAK": 653, "HSE06": 2506}, "run_times": ["r²SCAN ground state, with core levels and field gradients, in VASP, 2 runs (180 atoms): 439 to 670 s each on 16 vCPUs (AMD EPYC, Intel Xeon).", "single points with a core hole in r²SCAN, then LAK, then HSE06, in VASP, 2 runs (180 atoms): 3,038 to 4,696 s each on 16 vCPUs (AMD EPYC, Intel Xeon).", "LAK ground state, with core levels and field gradients, in VASP (180 atoms): 821 s on 16 vCPUs (AMD EPYC).", "HSE06 ground state, with core levels and field gradients, in VASP (180 atoms): 2,324 s on 16 vCPUs (Intel Xeon)."]}